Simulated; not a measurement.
{"formula": "Ba2SnTe3", "space_group": "P-3m1", "property": "band gap under pressure", "method": {"name": "r²SCAN+rVV10, from cells of slightly less and more volume with the shape and atoms relaxed, at 0 K", "program": "dft", "known_error": "In our tests of r²SCAN on nine mostly stiff crystals without moments, the gap's dE/d ln V was on average 1.0 eV from the measured one and its dE/dP 7 meV per GPa, though a soft crystal's error per GPa can be many times that."}, "notes": ["The slopes leave out spin–orbit coupling, which can change them.", "The remaining notes are on the crystal's structure and ground state.", "The gap in r²SCAN+rVV10 is typically 20 to 30% too narrow, by our tests.", "With spin–orbit coupling a gap in r²SCAN+rVV10 is usually too narrow, so it needn't be nearer the real one than the gap without."], "caution": "Some of these results are doubtful; see the notes after them.", "values": {"gap_slope_with_pressure_meV_per_GPa": 5.0, "gap_slope_with_log_volume_eV": -0.18, "least_direct_gap_slope_with_log_volume_eV": -0.14, "hydrostatic_bulk_modulus_GPa": 36.0}, "structure": {"cell": {"a": 4.808, "c": 11.817}, "sites": [["Ba", "2d", "1/3", "2/3", 0.3235], ["Sn", "1a", 0, 0, 0], ["Te", "1b", 0, 0, 0.5], ["Te", "2d", "1/3", "2/3", 0.8535]], "relaxed_in": "r²SCAN+rVV10", "starting_structure": "a calculated one from the Open Quantum Materials Database"}, "ground_state": {"method": "r²SCAN+rVV10", "program": "dft", "energy_above_hull_meV_per_atom": 55, "band_gap_eV": 1.64, "band_gap_with_spin_orbit_eV": 1.48, "magnetic_order": "none"}, "notes_on_the_results": {"notes": ["With 2% less and more volume (steps of 0.02 in ln V), and the shape and atoms relaxed, the pressure changes by +0.75 and −0.69 GPa, which is a bulk modulus of 36.0 GPa. Each 1% of volume changes a by 0.36% and c by 0.27%.", "The r²SCAN+rVV10 gap changes by +3 meV when squeezed and by −4 meV when stretched, so dE/d ln V is −0.18 eV and dE/dP is 5.0 meV per GPa.", "The least direct gap changes by +1 meV when squeezed and by −4 meV when stretched, so its dE/d ln V is −0.14 eV and its dE/dP is 3.8 meV per GPa. The two sides differ, so that slope is rough.", "A slope of under 1 eV in the volume is within the method's error, so even its sign is unsure."]}, "run_times": {"this_property": ["r²SCAN+rVV10 relaxation in a fixed cell, 5 runs (6 atoms, 243 k-points): from 4 s (1 step) to 8 s (3 steps) on 16 vCPUs (AMD EPYC), summing to 32 s.", "r²SCAN+rVV10 single point with band energies, 3 runs (6 atoms, 50 k-points, bands at 17 k-points): 9 to 13 s each on 4 vCPUs (Intel Xeon), summing to 34 s.", "Together these used 11 vCPU-minutes."]}}